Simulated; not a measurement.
{"formula": "La2Mg4PtAg", "space_group": "Amm2", "property": "surface energy and work function", "of": {"face": "(1 0 0)", "terminations": ["half a plane of Mg, with Mg at 0.91 Å and LaPt at 2.47 Å beneath it as cut", "half a plane of Mg, with LaAg at 1.69 Å beneath it as cut"]}, "method": {"name": "r²SCAN on a slab", "program": "dft", "known_error": "In our r²SCAN tests, work functions were 0.2 eV too low on average and up to 0.7 (37 faces of 16 crystals), and five elements' mean surface energies within 21% of measurement; compounds' are untested."}, "notes": ["The surface stress is rough: in our test on one face of a metal, it went from 0.8 to 1.9 N/m with the mesh and the thickness.", "The cut leaves half of one plane on each side, and a face that ends in a whole plane can have very different values.", "The cut breaks 19.2 La–Mg (3.47 to 3.57 Å), 8.5 Mg–Ag (2.87 to 2.91 Å), 8.5 Mg–Mg (3.15 to 3.38 Å) and 2.1 Mg–Pt (2.79 Å) bonds per nm², for the two new faces together.", "The slab's two sides differ, so its energy and stress are their means, and any pair of numbers is in the order of the terminations.", "The slab is bare and stoichiometric. A learned potential (PET-OMat) chose its cut and starting positions, from which r²SCAN relaxed it, with its middle held. A reconstruction may have been missed, and no other thickness was tried.", "The values leave out spin–orbit coupling."], "structure": {"cell": {"a": 8.324, "b": 4.454, "c": 10.516}, "sites": [["La", "2a", 0, 0, 0], ["La", "2b", 0.5, 0, 0.1168], ["Mg", "4c", 0.1878, 0, 0.7132], ["Mg", "4c", 0.2969, 0, 0.4059], ["Pt", "2a", 0, 0, 0.2835], ["Ag", "2b", 0.5, 0, 0.8298]], "relaxed_in": "r²SCAN", "starting_structure": "a calculated one from the Open Quantum Materials Database", "slab": {"atoms": 32, "thickness_A": 16.6, "surface_cell": {"a": 4.45, "b": 10.52, "gamma": 90.0}}}, "values": {"mean_surface_energy_J_per_m2": 0.99, "work_function_eV": [3.33, 3.36], "mean_tensile_surface_stress_averaged_over_directions_N_per_m": 0.6, "outer_atoms_move_out_from_slab_middle_A": [{"Mg": -0.17}, {"Mg": -0.17}]}, "ground_state": {"method": "r²SCAN", "program": "dft", "energy_above_hull_meV_per_atom": 5, "magnetic_order": "none"}, "notes_on_the_results": {"notes": ["Another cut of this face gives 1.0 J/m², as the mean of its two sides."]}, "run_times": {"this_property": ["The learned potential PET-OMat, first guess at the structure, which DFT may not use (8 atoms): 8 s on 4 vCPUs (Intel Xeon).", "The learned potential PET-OMat, screening and relaxations of candidate slabs, 3 runs (at most 112 atoms): from 23 s (1 face) to 2.4 min (13 faces) on 16 vCPUs (AMD EPYC), summing to 3.3 min.", "r²SCAN relaxation in a fixed cell, 5 runs (cell with vacuum): from 45 s (16 atoms, 81 k-points, 4 steps) to 2.8 min (32 atoms, 36 k-points, 5 steps) on 16 vCPUs (Intel Xeon), summing to 8.8 min.", "r²SCAN single point, 10 runs: from 21 s (8 atoms, 1,352 k-points) to 2.2 min (48 atoms, 52 k-points, cell with vacuum) on 16 vCPUs (Intel Xeon), summing to 11 min.", "Together these used 6.2 vCPU-hours.", "These runs were for 5 cuts of its faces together."]}}